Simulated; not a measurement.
{"formula": "VFeAu", "space_group": "I4mm", "property": "plasma frequency and Fermi velocity", "method": {"name": "r²SCAN", "program": "The DFT code and BoltzTraP2 26.3.1", "known_error": "In our tests on 28 metals, its plasma frequencies missed the measured ones by 13% in the median and were mostly too high, most of all in the magnets Fe and FeSn, at 1.7 and 2.6 times the measured."}, "notes": ["BoltzTraP2 interpolated the bands from 387 irreducible k-points. The sums over the Fermi surface are at 300 K, without spin–orbit coupling. The plasma frequency is Drude's, unscreened. All electrons are taken to have one mean free path λ, which isn't calculated. Correlations that make electrons heavier are left out.", "These are the figures of the magnetic order that is given, and can change much with that order.", "The remaining notes are on the crystal's structure and ground state.", "r²SCAN puts the magnetic metals Cr, Fe and Co too low in energy beside many of their compounds, so one that has been made can seem unstable, most of all where that element is among its competing phases.", "r²SCAN can give a metal moments that are too large, or that the real one lacks, and can choose the wrong order.", "r²SCAN's large moments on V made several metals' volumes over 5% too large in our tests."], "structure": {"cell": {"a": 3.165, "c": 8.741}, "sites": [["V", "2a", 0, 0, 0], ["Fe", "2a", 0, 0, 0.3633], ["Au", "2a", 0, 0, 0.6836]], "relaxed_in": "r²SCAN", "starting_structure": "a calculated one from the Alexandria database"}, "values": {"plasma_frequency_eV": 4.03, "rms_fermi_velocity_1e5_m_per_s": 4.27, "resistivity_times_mean_free_path_1e-16_ohm_m2": 14.7, "lowest_plasma_frequency_eV": 2.76, "highest_plasma_frequency_eV": 4.53, "resistivity_times_mean_free_path_along_best_axis_1e-16_ohm_m2": 12.5, "resistivity_times_mean_free_path_along_worst_axis_1e-16_ohm_m2": 22.4, "spin_polarisation_of_current_percent": 36}, "ground_state": {"method": "r²SCAN", "program": "dft", "energy_above_hull_meV_per_atom": 88, "magnetic_order": "ferrimagnetic"}, "notes_on_the_results": {"notes": ["The plasma frequency is 4.53 eV in the ab plane and 2.76 along c, with a root mean square of 4.03.", "The resistivity times λ is 12.5 × 10⁻¹⁶ Ω m² in the ab plane and 22.4 along c, with a harmonic mean of 14.7.", "The mean plasma frequency is 3.32 eV for the majority spin and 2.28 eV for the minority spin, which add in squares. In these sums the two spins have 0.14 and 0.35 states per eV and atom, with root-mean-square velocities of 6.57 and 2.86 × 10⁵ m/s. With one relaxation time, the current's spin polarisation is 36%, in favour of the majority spin."]}, "run_times": {"this_property": ["r²SCAN single point with band energies, 2 runs (3 atoms, 5,400 k-points, spin-polarised): 36 s (bands at 161 k-points) and 40 s (bands at 320 k-points) on 4 vCPUs (Intel Xeon).", "r²SCAN single point with band energies (3 atoms, 5,400 k-points, bands at 387 k-points, spin-polarised): 18 s on 16 vCPUs (Intel Xeon).", "BoltzTraP2, band interpolation and Boltzmann transport, 2 runs (3 atoms, 6 bands): 14 s (161 irreducible k-points) and 14 s (387 irreducible k-points) on 4 vCPUs (Intel Xeon).", "Together these used 12 vCPU-minutes."]}}